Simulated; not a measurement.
{"material": "monolayer Bi₂Se₃ on AuIn₂(111)", "family": "contacts to monolayer semiconductors", "design": {"channel": "Bi2Se3", "contact": "AuIn2", "face": null}, "system": "monolayer Bi₂Se₃ on AuIn₂(111)", "channel": "Bi₂Se₃", "contact": "AuIn₂", "contact_structure": "fluorite", "contact_face": "(111)", "method": "One unstrained sheet on a slab of the contact, relaxed in r²SCAN+rVV10 by our DFT code, with 0.1 eV of Gaussian smearing, from a structure that the learned potential PET-MAD had chosen and relaxed. The Fermi level and the electrostatic potential are from r²SCAN+rVV10 single points in our DFT code. The work of separation is from r²SCAN+rVV10 single points on the whole and its two parts, in our DFT code. The free sheet's HSE06 band edges, from our DFT code, with spin–orbit shifts from HSE06 runs with and without the coupling in our DFT code, are placed by the electrostatic potential at the sheet's innermost atoms. The values are the cells' weighted mean. The check against measurements used spin–orbit shifts from r²SCAN+rVV10 in VASP, and wasn't repeated with the shifts that are used here.", "check_against_measurements": {"summary": "Against published spectra of 18 monolayers on clean conductors (such as those of Bruix et al.), hole barriers were 0.20 eV off (root mean square, and 0.64 at worst), and the change from one channel to another 0.13 eV off, while three monolayer transistors' electron barriers (Xing et al. and Liu et al.) were 0.16 to 0.63 eV under the calculated ones. The change from one contact to another is much less sure: in those spectra it was 0.23 eV off, no better than predicting no change (0.20), and in devices, mostly of thicker flakes that were calculated as one sheet, it was 0.34 eV off against 0.42, a gain that rests on one laboratory's series, with only 5 of 14 large calculated changes measured at half their size or more. One more measured contact gave no result, as its relaxation didn't settle. A later comparison, with one spectrum each of MoSSe, WSSe, PtTe₂, phosphorene, arsenene and PbI₂ (such as that of Sakano et al.), was worse: their hole barriers were 0.38 eV off (0.73 for phosphorene), and a change of channel 0.41 eV, against 0.73 for predicting none. Beyond those, only the dichalcogenides of Mo and W, PtSe₂, InSe and GaSe were compared. The other properties, the metallic compounds and most of the other contacts weren't.", "properties": {"electron barrier": {"bar": "missed, with an error of 0.23 eV in a change of contact in spectra, against 0.20 for predicting no change, though it met the bar in devices and, over all the spectra, for a change of channel", "least_change_taken_as_resolved": "0.45 eV"}, "hole barrier": {"bar": "missed, with an error of 0.23 eV in a change of contact in spectra, against 0.20 for predicting no change, though it met the bar in devices and, over all the spectra, for a change of channel", "least_change_taken_as_resolved": "0.45 eV"}}, "failed": {"a barrier's change between two contacts, against spectra": "an error in a change of 0.23 eV, against a bar of 0.40 and 0.20 for predicting no change, though it beat that against devices"}}, "limits": "This is an ideal, clean and static contact to an undoped sheet, unlike a metal that is evaporated straight onto one. The free sheet's edges are moved rigidly, which leaves out the contact's screening of the gap and the mixing of their states. Barriers read from transistors can be far lower. Only pure Fe, Co and Ni have spin, and no charge density wave is looked for, though a contact's free top layer can relax into one. The sheet can shift one thin slab's work function by up to about 0.3 eV.", "caution": "Some of these results are doubtful; see the notes after them.", "definitions": "The electron barrier is the sheet's conduction edge less the Fermi level, and the hole barrier the Fermi level less its valence edge. The spacing is between the two facing planes of atoms. The work of separation parts the two without letting either relax.", "free_sheet": {"structure": "quintuple layer", "lattice_A": [4.129, 4.129], "ionisation_energy_eV": 6.283, "electron_affinity_eV": 5.511}, "values": {"electron_barrier_eV": -0.964, "hole_barrier_eV": 1.735, "work_function_of_slab_underside_eV": 4.212, "vacuum_level_change_on_adding_sheet_eV": 0.383, "rigid_work_of_separation_J_per_m2": 0.521, "spacing_between_outer_planes_A": 2.577}, "cells": [{"contact_thickness": "9 planes", "contact_strains": [0.0144, 0.0144], "area_A2": 132.91, "weight": 0.5, "values": {"electron_barrier_eV": -0.966, "hole_barrier_eV": 1.738, "work_function_of_slab_underside_eV": 4.216, "vacuum_level_change_on_adding_sheet_eV": 0.38, "rigid_work_of_separation_J_per_m2": 0.523, "spacing_between_outer_planes_A": 2.564}, "largest_force_eV_per_A": 0.011, "structure_from_learned_potential": {"cell_A": [[12.388, 0.0, 0.0], [-6.194, 10.729, 0.0], [0.0, 0.0, 32.869]], "symbols": ["Bi", "Bi", "Se", "Se", "Se", "Bi", "Bi", "Se", "Se", "Se", "Bi", "Bi", "Se", "Se", "Se", "Bi", "Bi", "Se", "Se", "Se", "Bi", "Bi", "Se", "Se", "Se", "Bi", "Bi", "Se", "Se", "Se", "Bi", "Bi", "Se", "Se", "Se", "Bi", "Bi", "Se", "Se", "Se", "Bi", "Bi", "Se", "Se", "Se", "In", "In", "In", "In", "In", "In", "In", "Au", "Au", "Au", "Au", "Au", "Au", "Au", "In", "In", "In", "In", "In", "In", "In", "In", "In", "In", "In", "In", "In", "In", "Au", "Au", "Au", "Au", "Au", "Au", "Au", "In", "In", "In", "In", "In", "In", "In", "In", "In", "In", "In", "In", "In", "In", "Au", "Au", "Au", "Au", "Au", "Au", "Au", "In", "In", "In", "In", "In", "In", "In"], "positions_A": [[4.454, 6.977, 24.313], [6.53, 8.145, 20.461], [4.479, 9.37, 22.33], [4.488, 6.95, 18.82], [6.512, 8.168, 25.864], [2.397, 10.553, 24.32], [4.437, 11.778, 20.448], [2.39, 12.97, 22.325], [2.386, 10.513, 18.8], [4.464, 11.758, 25.864], [0.325, 14.134, 24.32], [2.4, 15.29, 20.43], [0.306, 16.517, 22.324], [0.343, 14.139, 18.792], [2.386, 15.324, 25.866], [8.584, 6.987, 24.317], [10.666, 8.155, 20.454], [8.589, 9.365, 22.333], [8.64, 7.003, 18.806], [10.643, 8.168, 25.868], [6.519, 10.552, 24.307], [8.626, 11.788, 20.438], [6.516, 12.927, 22.331], [6.509, 10.573, 18.869], [8.604, 11.737, 25.864], [4.452, 14.136, 24.316], [6.536, 15.336, 20.452], [4.456, 16.534, 22.339], [4.423, 14.138, 18.792], [6.531, 15.319, 25.869], [12.716, 6.976, 24.317], [14.736, 8.177, 20.468], [12.752, 9.36, 22.326], [12.728, 6.971, 18.832], [14.782, 8.189, 25.867], [10.646, 10.555, 24.319], [12.703, 11.761, 20.377], [10.665, 12.92, 22.319], [10.658, 10.587, 18.787], [12.722, 11.75, 25.863], [8.579, 14.128, 24.316], [10.669, 15.311, 20.408], [8.577, 16.499, 22.34], [8.554, 14.154, 18.79], [10.645, 15.322, 25.864], [-0.004, -0.007, 16.137], [4.441, 1.53, 16.324], [0.896, 4.573, 16.28], [-2.68, 7.677, 16.213], [8.822, 3.065, 16.332], [5.314, 6.123, 16.226], [1.779, 9.226, 16.249], [3.557, 4.082, 15.354], [7.966, 5.595, 15.352], [4.413, 8.68, 15.333], [7.072, 1.036, 15.349], [-0.002, 7.155, 15.377], [-3.524, 10.227, 15.332], [-0.885, 2.564, 15.346], [1.77, 2.044, 14.486], [6.194, 3.576, 14.486], [2.655, 6.642, 14.486], [-0.885, 9.707, 14.486], [-1.77, 5.109, 14.486], [7.079, 8.174, 14.486], [9.734, 0.511, 14.486], [4.424, 8.685, 12.514], [-3.54, 10.218, 12.514], [-0.885, 2.554, 12.514], [7.964, 5.62, 12.514], [7.079, 1.022, 12.514], [3.54, 4.087, 12.514], [0.0, 7.152, 12.514], [1.77, 2.044, 11.629], [6.194, 3.576, 11.629], [2.655, 6.642, 11.629], [-0.885, 9.707, 11.629], [-1.77, 5.109, 11.629], [7.079, 8.174, 11.629], [9.734, 0.511, 11.629], [0.0, 0.0, 10.669], [4.424, 1.533, 10.669], [0.885, 4.598, 10.669], [-2.655, 7.663, 10.669], [8.849, 3.065, 10.669], [5.309, 6.131, 10.669], [1.77, 9.196, 10.669], [2.655, 6.642, 8.75], [7.079, 8.174, 8.75], [9.734, 0.511, 8.75], [6.194, 3.576, 8.75], [-0.885, 9.707, 8.75], [1.77, 2.044, 8.75], [-1.77, 5.109, 8.75], [0.0, 0.0, 7.8], [4.424, 1.533, 7.8], [0.885, 4.598, 7.8], [-2.655, 7.663, 7.8], [8.849, 3.065, 7.8], [5.309, 6.131, 7.8], [1.77, 9.196, 7.8], [4.424, 8.685, 7.0], [-3.54, 10.218, 7.0], [-0.885, 2.554, 7.0], [7.964, 5.62, 7.0], [7.079, 1.022, 7.0], [3.54, 4.087, 7.0], [0.0, 7.152, 7.0]]}, "structure_after_dft": {"cell_A": [[12.388, 0.0, 0.0], [-6.194, 10.729, 0.0], [0.0, 0.0, 32.869]], "symbols": ["Bi", "Bi", "Se", "Se", "Se", "Bi", "Bi", "Se", "Se", "Se", "Bi", "Bi", "Se", "Se", "Se", "Bi", "Bi", "Se", "Se", "Se", "Bi", "Bi", "Se", "Se", "Se", "Bi", "Bi", "Se", "Se", "Se", "Bi", "Bi", "Se", "Se", "Se", "Bi", "Bi", "Se", "Se", "Se", "Bi", "Bi", "Se", "Se", "Se", "In", "In", "In", "In", "In", "In", "In", "Au", "Au", "Au", "Au", "Au", "Au", "Au", "In", "In", "In", "In", "In", "In", "In", "In", "In", "In", "In", "In", "In", "In", "Au", "Au", "Au", "Au", "Au", "Au", "Au", "In", "In", "In", "In", "In", "In", "In", "In", "In", "In", "In", "In", "In", "In", "Au", "Au", "Au", "Au", "Au", "Au", "Au", "In", "In", "In", "In", "In", "In", "In"], "positions_A": [[4.446, 6.975, 24.246], [6.532, 8.139, 20.436], [4.46, 9.361, 22.277], [4.491, 6.952, 18.775], [6.513, 8.172, 25.788], [2.405, 10.561, 24.256], [4.427, 11.779, 20.41], [2.384, 12.962, 22.296], [2.374, 10.509, 18.758], [4.468, 11.759, 25.794], [0.328, 14.136, 24.277], [2.397, 15.299, 20.365], [0.316, 16.512, 22.29], [0.344, 14.13, 18.742], [2.394, 15.332, 25.803], [8.585, 6.99, 24.243], [10.68, 8.169, 20.388], [8.598, 9.371, 22.283], [8.628, 7.0, 18.774], [10.654, 8.163, 25.8], [6.523, 10.555, 24.246], [8.626, 11.798, 20.4], [6.511, 12.945, 22.278], [6.512, 10.566, 18.851], [8.593, 11.738, 25.797], [4.457, 14.149, 24.249], [6.516, 15.34, 20.37], [4.451, 16.535, 22.283], [4.411, 14.114, 18.727], [6.528, 15.329, 25.803], [12.722, 6.977, 24.245], [14.734, 8.161, 20.4], [12.748, 9.37, 22.286], [12.714, 6.981, 18.747], [14.777, 8.177, 25.799], [10.658, 10.549, 24.261], [12.707, 11.761, 20.331], [10.663, 12.927, 22.296], [10.646, 10.611, 18.736], [12.723, 11.748, 25.805], [8.58, 14.126, 24.25], [10.659, 15.303, 20.356], [8.578, 16.487, 22.284], [8.565, 14.157, 18.74], [10.643, 15.325, 25.802], [-0.0, 0.001, 16.093], [4.434, 1.538, 16.249], [0.892, 4.582, 16.242], [-2.664, 7.669, 16.171], [8.826, 3.058, 16.266], [5.318, 6.122, 16.163], [1.774, 9.213, 16.194], [3.548, 4.088, 15.324], [7.969, 5.6, 15.324], [4.417, 8.684, 15.317], [7.069, 1.029, 15.317], [-0.0, 7.151, 15.35], [-3.531, 10.224, 15.318], [-0.888, 2.562, 15.325], [1.77, 2.044, 14.515], [6.194, 3.576, 14.515], [2.655, 6.642, 14.515], [-0.885, 9.707, 14.515], [-1.77, 5.109, 14.515], [7.079, 8.174, 14.515], [9.734, 0.511, 14.515], [4.424, 8.685, 12.522], [-3.54, 10.218, 12.522], [-0.885, 2.554, 12.522], [7.964, 5.62, 12.522], [7.079, 1.022, 12.522], [3.54, 4.087, 12.522], [0.0, 7.152, 12.522], [1.77, 2.044, 11.677], [6.194, 3.576, 11.677], [2.655, 6.642, 11.677], [-0.885, 9.707, 11.677], [-1.77, 5.109, 11.677], [7.079, 8.174, 11.677], [9.734, 0.511, 11.677], [0.0, 0.0, 10.745], [4.424, 1.533, 10.745], [0.885, 4.598, 10.745], [-2.655, 7.663, 10.745], [8.849, 3.065, 10.745], [5.309, 6.131, 10.745], [1.77, 9.196, 10.745], [2.655, 6.642, 8.815], [7.079, 8.174, 8.815], [9.734, 0.511, 8.815], [6.194, 3.576, 8.815], [-0.885, 9.707, 8.815], [1.77, 2.044, 8.815], [-1.77, 5.109, 8.815], [0.0, 0.0, 7.945], [4.424, 1.533, 7.945], [0.885, 4.598, 7.945], [-2.655, 7.663, 7.945], [8.849, 3.065, 7.945], [5.309, 6.131, 7.945], [1.77, 9.196, 7.945], [4.424, 8.685, 7.057], [-3.54, 10.218, 7.057], [-0.885, 2.554, 7.057], [7.964, 5.62, 7.057], [7.079, 1.022, 7.057], [3.54, 4.087, 7.057], [0.0, 7.152, 7.057]]}}, {"contact_thickness": "12 planes", "contact_strains": [0.0144, 0.0144], "area_A2": 132.91, "weight": 0.5, "values": {"electron_barrier_eV": -0.961, "hole_barrier_eV": 1.733, "work_function_of_slab_underside_eV": 4.209, "vacuum_level_change_on_adding_sheet_eV": 0.386, "rigid_work_of_separation_J_per_m2": 0.519, "spacing_between_outer_planes_A": 2.589}, "largest_force_eV_per_A": 0.015, "structure_from_learned_potential": {"cell_A": [[12.388, 0.0, 0.0], [-6.194, 10.729, 0.0], [0.0, 0.0, 36.599]], "symbols": ["Bi", "Bi", "Se", "Se", "Se", "Bi", "Bi", "Se", "Se", "Se", "Bi", "Bi", "Se", "Se", "Se", "Bi", "Bi", "Se", "Se", "Se", "Bi", "Bi", "Se", "Se", "Se", "Bi", "Bi", "Se", "Se", "Se", "Bi", "Bi", "Se", "Se", "Se", "Bi", "Bi", "Se", "Se", "Se", "Bi", "Bi", "Se", "Se", "Se", "In", "In", "In", "In", "In", "In", "In", "Au", "Au", "Au", "Au", "Au", "Au", "Au", "In", "In", "In", "In", "In", "In", "In", "In", "In", "In", "In", "In", "In", "In", "Au", "Au", "Au", "Au", "Au", "Au", "Au", "In", "In", "In", "In", "In", "In", "In", "In", "In", "In", "In", "In", "In", "In", "Au", "Au", "Au", "Au", "Au", "Au", "Au", "In", "In", "In", "In", "In", "In", "In", "In", "In", "In", "In", "In", "In", "In", "Au", "Au", "Au", "Au", "Au", "Au", "Au", "In", "In", "In", "In", "In", "In", "In"], "positions_A": [[1.084, 4.53, 28.036], [3.187, 5.761, 24.173], [1.08, 6.904, 26.06], [1.078, 4.543, 22.602], [3.168, 5.712, 29.594], [-0.983, 8.113, 28.046], [1.099, 9.318, 24.185], [-0.985, 10.516, 26.067], [-1.017, 8.108, 22.521], [1.097, 9.293, 29.599], [-3.049, 11.693, 28.048], [-0.961, 12.855, 24.19], [-3.045, 14.077, 26.061], [-2.984, 11.707, 22.531], [-0.991, 12.872, 29.598], [5.213, 4.53, 28.047], [7.271, 5.74, 24.112], [5.234, 6.895, 26.048], [5.223, 4.57, 22.522], [7.287, 5.725, 29.593], [3.142, 8.102, 28.046], [5.236, 9.295, 24.138], [3.138, 10.472, 26.07], [3.109, 8.14, 22.519], [5.21, 9.298, 29.594], [1.085, 11.683, 28.049], [3.115, 12.879, 24.197], [1.122, 14.066, 26.06], [1.096, 11.684, 22.565], [3.152, 12.894, 29.598], [9.35, 4.531, 28.049], [11.38, 5.75, 24.176], [9.345, 6.944, 26.053], [9.343, 4.48, 22.524], [11.416, 5.74, 29.593], [7.276, 8.109, 28.05], [9.347, 9.272, 24.15], [7.256, 10.489, 26.052], [7.29, 8.115, 22.523], [9.339, 9.303, 29.594], [5.21, 11.682, 28.044], [7.286, 12.846, 24.185], [5.238, 14.074, 26.06], [5.248, 11.655, 22.538], [7.266, 12.873, 29.594], [0.005, -0.01, 19.988], [4.397, 1.54, 19.952], [0.883, 4.595, 19.862], [-2.674, 7.665, 20.06], [8.861, 3.094, 19.984], [5.324, 6.132, 20.038], [1.781, 9.164, 20.001], [3.555, 4.092, 19.064], [7.959, 5.635, 19.084], [4.446, 8.684, 19.088], [7.081, 1.019, 19.11], [-0.0, 7.162, 19.073], [-3.538, 10.193, 19.084], [-0.893, 2.55, 19.069], [1.77, 2.044, 18.238], [6.194, 3.576, 18.238], [2.655, 6.642, 18.238], [-0.885, 9.707, 18.238], [-1.77, 5.109, 18.238], [7.079, 8.174, 18.238], [9.734, 0.511, 18.238], [4.424, 8.685, 16.242], [-3.54, 10.218, 16.242], [-0.885, 2.554, 16.242], [7.964, 5.62, 16.242], [7.079, 1.022, 16.242], [3.54, 4.087, 16.242], [0.0, 7.152, 16.242], [1.77, 2.044, 15.394], [6.194, 3.576, 15.394], [2.655, 6.642, 15.394], [-0.885, 9.707, 15.394], [-1.77, 5.109, 15.394], [7.079, 8.174, 15.394], [9.734, 0.511, 15.394], [0.0, 0.0, 14.422], [4.424, 1.533, 14.422], [0.885, 4.598, 14.422], [-2.655, 7.663, 14.422], [8.849, 3.065, 14.422], [5.309, 6.131, 14.422], [1.77, 9.196, 14.422], [2.655, 6.642, 12.548], [7.079, 8.174, 12.548], [9.734, 0.511, 12.548], [6.194, 3.576, 12.548], [-0.885, 9.707, 12.548], [1.77, 2.044, 12.548], [-1.77, 5.109, 12.548], [0.0, 0.0, 11.596], [4.424, 1.533, 11.596], [0.885, 4.598, 11.596], [-2.655, 7.663, 11.596], [8.849, 3.065, 11.596], [5.309, 6.131, 11.596], [1.77, 9.196, 11.596], [4.424, 8.685, 10.684], [-3.54, 10.218, 10.684], [-0.885, 2.554, 10.684], [7.964, 5.62, 10.684], [7.079, 1.022, 10.684], [3.54, 4.087, 10.684], [0.0, 7.152, 10.684], [0.885, 4.598, 8.741], [5.309, 6.131, 8.741], [1.77, 9.196, 8.741], [4.424, 1.533, 8.741], [-2.655, 7.663, 8.741], [0.0, 0.0, 8.741], [8.849, 3.065, 8.741], [4.424, 8.685, 7.806], [-3.54, 10.218, 7.806], [-0.885, 2.554, 7.806], [7.964, 5.62, 7.806], [7.079, 1.022, 7.806], [3.54, 4.087, 7.806], [0.0, 7.152, 7.806], [2.655, 6.642, 7.0], [7.079, 8.174, 7.0], [9.734, 0.511, 7.0], [6.194, 3.576, 7.0], [-0.885, 9.707, 7.0], [1.77, 2.044, 7.0], [-1.77, 5.109, 7.0]]}, "structure_after_dft": {"cell_A": [[12.388, 0.0, 0.0], [-6.194, 10.729, 0.0], [0.0, 0.0, 36.599]], "symbols": ["Bi", "Bi", "Se", "Se", "Se", "Bi", "Bi", "Se", "Se", "Se", "Bi", "Bi", "Se", "Se", "Se", "Bi", "Bi", "Se", "Se", "Se", "Bi", "Bi", "Se", "Se", "Se", "Bi", "Bi", "Se", "Se", "Se", "Bi", "Bi", "Se", "Se", "Se", "Bi", "Bi", "Se", "Se", "Se", "Bi", "Bi", "Se", "Se", "Se", "In", "In", "In", "In", "In", "In", "In", "Au", "Au", "Au", "Au", "Au", "Au", "Au", "In", "In", "In", "In", "In", "In", "In", "In", "In", "In", "In", "In", "In", "In", "Au", "Au", "Au", "Au", "Au", "Au", "Au", "In", "In", "In", "In", "In", "In", "In", "In", "In", "In", "In", "In", "In", "In", "Au", "Au", "Au", "Au", "Au", "Au", "Au", "In", "In", "In", "In", "In", "In", "In", "In", "In", "In", "In", "In", "In", "In", "Au", "Au", "Au", "Au", "Au", "Au", "Au", "In", "In", "In", "In", "In", "In", "In"], "positions_A": [[1.085, 4.534, 28.007], [3.187, 5.768, 24.168], [1.075, 6.923, 26.039], [1.079, 4.537, 22.621], [3.154, 5.713, 29.559], [-0.98, 8.122, 28.016], [1.081, 9.323, 24.136], [-0.992, 10.518, 26.044], [-1.025, 8.091, 22.496], [1.094, 9.306, 29.568], [-3.047, 11.694, 28.011], [-0.952, 12.866, 24.149], [-3.034, 14.075, 26.04], [-3.002, 11.703, 22.529], [-0.983, 12.865, 29.565], [5.222, 4.527, 28.02], [7.273, 5.739, 24.098], [5.232, 6.903, 26.061], [5.214, 4.584, 22.506], [7.283, 5.718, 29.569], [3.143, 8.103, 28.015], [5.222, 9.29, 24.111], [3.135, 10.464, 26.045], [3.118, 8.138, 22.503], [5.204, 9.308, 29.568], [1.087, 11.684, 28.009], [3.112, 12.866, 24.152], [1.118, 14.074, 26.05], [1.084, 11.687, 22.507], [3.142, 12.884, 29.565], [9.353, 4.534, 28.019], [11.371, 5.749, 24.17], [9.339, 6.944, 26.062], [9.329, 4.488, 22.516], [11.422, 5.736, 29.558], [7.279, 8.111, 28.04], [9.342, 9.281, 24.115], [7.258, 10.481, 26.056], [7.286, 8.108, 22.503], [9.35, 9.308, 29.568], [5.204, 11.68, 28.013], [7.286, 12.839, 24.191], [5.216, 14.066, 26.036], [5.249, 11.658, 22.525], [7.266, 12.881, 29.554], [0.012, -0.012, 19.935], [4.408, 1.541, 19.918], [0.883, 4.596, 19.842], [-2.675, 7.661, 19.985], [8.861, 3.085, 19.935], [5.318, 6.136, 19.968], [1.776, 9.174, 19.951], [3.544, 4.092, 19.035], [7.954, 5.627, 19.036], [4.437, 8.689, 19.04], [7.079, 1.021, 19.066], [-0.005, 7.155, 19.039], [-3.537, 10.201, 19.039], [-0.889, 2.55, 19.036], [1.77, 2.044, 18.214], [6.194, 3.576, 18.214], [2.655, 6.642, 18.214], [-0.885, 9.707, 18.214], [-1.77, 5.109, 18.214], [7.079, 8.174, 18.214], [9.734, 0.511, 18.214], [4.424, 8.685, 16.239], [-3.54, 10.218, 16.239], [-0.885, 2.554, 16.239], [7.964, 5.62, 16.239], [7.079, 1.022, 16.239], [3.54, 4.087, 16.239], [0.0, 7.152, 16.239], [1.77, 2.044, 15.372], [6.194, 3.576, 15.372], [2.655, 6.642, 15.372], [-0.885, 9.707, 15.372], [-1.77, 5.109, 15.372], [7.079, 8.174, 15.372], [9.734, 0.511, 15.372], [0.0, 0.0, 14.463], [4.424, 1.533, 14.463], [0.885, 4.598, 14.463], [-2.655, 7.663, 14.463], [8.849, 3.065, 14.463], [5.309, 6.131, 14.463], [1.77, 9.196, 14.463], [2.655, 6.642, 12.536], [7.079, 8.174, 12.536], [9.734, 0.511, 12.536], [6.194, 3.576, 12.536], [-0.885, 9.707, 12.536], [1.77, 2.044, 12.536], [-1.77, 5.109, 12.536], [0.0, 0.0, 11.646], [4.424, 1.533, 11.646], [0.885, 4.598, 11.646], [-2.655, 7.663, 11.646], [8.849, 3.065, 11.646], [5.309, 6.131, 11.646], [1.77, 9.196, 11.646], [4.424, 8.685, 10.718], [-3.54, 10.218, 10.718], [-0.885, 2.554, 10.718], [7.964, 5.62, 10.718], [7.079, 1.022, 10.718], [3.54, 4.087, 10.718], [0.0, 7.152, 10.718], [0.885, 4.598, 8.8], [5.309, 6.131, 8.8], [1.77, 9.196, 8.8], [4.424, 1.533, 8.8], [-2.655, 7.663, 8.8], [0.0, 0.0, 8.8], [8.849, 3.065, 8.8], [4.424, 8.685, 7.91], [-3.54, 10.218, 7.91], [-0.885, 2.554, 7.91], [7.964, 5.62, 7.91], [7.079, 1.022, 7.91], [3.54, 4.087, 7.91], [0.0, 7.152, 7.91], [2.655, 6.642, 6.998], [7.079, 8.174, 6.998], [9.734, 0.511, 6.998], [6.194, 3.576, 6.998], [-0.885, 9.707, 6.998], [1.77, 2.044, 6.998], [-1.77, 5.109, 6.998]]}}], "notes_on_the_results": {"notes": ["in the slab's own method the sheet's conduction edge lies at −0.46 eV from the Fermi level, so with 0.1 eV of smearing electrons enter that band and hold the Fermi level there; the electron barrier uses HSE06's edge with its spin–orbit shift, which lies at −0.51 eV from that one", "a negative electron barrier means that there is none, and its size is overstated, by up to 0.51 eV, since in the slab's own method, which has no spin–orbit coupling, that band begins to fill so much later", "some of the sheet's atoms lie about a bond's length from the contact's, so mixed states may lie in its gap"]}, "run_times": ["starting structure from the learned potential PET-MAD, 2 runs (108 to 129 atoms): 33 to 41 s each on 16 vCPUs (AMD EPYC).", "r²SCAN+rVV10 relaxation in our DFT code, 2 runs (108 to 129 atoms): 570 to 620 s each on 60 vCPUs (AMD EPYC, Intel Xeon).", "r²SCAN+rVV10 single point in our DFT code, 2 runs (108 to 129 atoms): 298 to 386 s each on 60 vCPUs (AMD EPYC).", "r²SCAN+rVV10 single points on the whole and its two parts in our DFT code, 2 runs (108 to 129 atoms): 374 to 698 s each on 60 vCPUs (AMD EPYC, Intel Xeon).", "HSE06 run on the free sheet of Bi₂Se₃ for its spin–orbit shifts, without the coupling, started from r²SCAN, in our DFT code (5 atoms): 58 s on 16 vCPUs (Intel Xeon).", "HSE06 run on the free sheet of Bi₂Se₃ for its spin–orbit shifts, with the coupling, started from r²SCAN, in our DFT code (5 atoms): 725 s on 16 vCPUs (Intel Xeon)."]}